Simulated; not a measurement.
{"material": "amorphous Sn₅₁In₄₁W₈ oxide", "nominal_atomic_percent": {"In": 14.26, "O": 65.22, "Sn": 17.74, "W": 2.78}, "how_its_cells_were_made": "The learned potential PET-MAD-S 1.6 cooled 6 melts of about 99 atoms (starting temperature 3400 to 3800 K) at 74 to 85 K/ps, with its pressure corrected to DFT's, to 45% of their starting temperature, and then to 300 K in a few ps. VASP, in r²SCAN+rVV10 without spin, then relaxed each glass's atoms and volume at 0 K. Springs kept the hot anions from pairing. So fast a quench leaves more disorder than a real glass has, and the composition may really crystallise or unmix.", "cell": "Number 6 of 6. One cell's values scatter about the glass's.", "atoms_in_the_cell": {"In": 14, "O": 66, "Sn": 18, "W": 3}, "structure": {"method": "A learned potential's quench, last relaxed in r²SCAN+rVV10 by our DFT code.", "cubic_cell_side_angstrom": 11.027, "positions_angstrom": {"In": [[6.19, 0.71, 9.76], [7.04, 1.33, 1.65], [2.33, 7.29, 7.76], [4.37, 5.95, 5.15], [1.7, 1.09, 10.18], [7.23, 8.74, 0.12], [6.36, 5.82, 10.07], [2.31, 3.83, 7.57], [3.58, 0.72, 2.07], [7.87, 10.93, 6.97], [10.35, 2.62, 1.45], [4.27, 6.72, 1.67], [2.54, 8.86, 4.65], [8.37, 3.24, 8.9]], "O": [[9.76, 9.73, 7.06], [3.3, 2.42, 3.33], [4.05, 4.86, 7.0], [3.3, 7.27, 3.49], [9.05, 7.8, 4.42], [4.98, 8.33, 0.57], [7.78, 10.57, 9.0], [9.04, 6.8, 7.23], [2.55, 4.91, 4.4], [6.07, 6.54, 6.41], [3.6, 2.2, 6.94], [0.6, 8.17, 8.62], [10.99, 6.47, 10.68], [8.87, 4.23, 1.79], [0.13, 10.49, 9.34], [9.43, 1.49, 8.51], [5.48, 3.49, 5.14], [0.48, 4.32, 2.72], [0.51, 1.68, 3.22], [4.92, 5.14, 0.4], [5.5, 0.5, 2.95], [3.94, 7.64, 8.93], [1.18, 2.39, 8.62], [5.98, 1.26, 7.67], [10.83, 1.08, 0.17], [5.13, 5.42, 3.2], [9.94, 3.86, 7.49], [10.07, 6.64, 2.28], [2.79, 4.71, 9.56], [6.92, 2.87, 3.13], [8.43, 9.06, 2.14], [5.88, 8.85, 4.07], [7.6, 6.74, 0.63], [6.98, 9.01, 6.6], [6.63, 7.65, 9.22], [0.86, 0.37, 6.7], [1.03, 3.07, 5.92], [9.32, 1.21, 5.96], [6.5, 10.69, 0.5], [2.29, 5.83, 1.44], [5.71, 3.82, 9.21], [9.3, 9.23, 10.59], [2.31, 2.93, 0.41], [6.93, 0.34, 5.07], [5.04, 10.01, 8.91], [4.5, 10.38, 6.12], [10.27, 10.16, 4.0], [0.01, 9.01, 1.55], [3.76, 7.74, 6.21], [7.96, 5.38, 4.71], [8.27, 5.01, 9.81], [9.39, 3.16, 4.35], [7.91, 1.84, 10.65], [1.22, 5.63, 7.46], [2.12, 8.22, 10.92], [10.64, 3.99, 10.91], [8.99, 1.15, 2.28], [4.14, 1.59, 9.66], [7.33, 3.48, 7.0], [1.38, 8.79, 6.39], [3.48, 10.45, 3.79], [5.03, 2.44, 1.21], [0.78, 7.98, 3.82], [2.49, 10.45, 8.65], [10.92, 5.61, 4.85], [2.92, 10.86, 0.39]], "Sn": [[7.79, 7.28, 5.78], [1.39, 4.83, 10.98], [9.29, 5.66, 0.4], [3.99, 0.44, 7.78], [1.45, 6.22, 3.25], [10.45, 5.59, 6.75], [5.45, 8.16, 7.66], [5.33, 3.28, 7.23], [7.51, 3.41, 5.01], [4.16, 3.43, 10.59], [9.55, 5.08, 3.48], [1.58, 3.19, 4.04], [9.82, 1.06, 4.06], [3.66, 9.23, 10.3], [5.02, 3.47, 3.05], [10.82, 2.05, 7.17], [0.19, 8.5, 10.62], [9.34, 0.21, 10.12]], "W": [[5.43, 10.46, 4.5], [9.92, 8.68, 2.96], [0.4, 9.84, 7.55]]}}, "density": {"method": "The volume that VASP's r²SCAN+rVV10 gave after the learned potential's quench.", "known_error": "It was 4% from the measured density (root mean square) in 45 oxide glasses and dense films.", "g_per_cm3": 6.63}, "thermal_conductivity": {"method": "Calculated by the harmonic theory of Allen and Feldman, in r²SCAN+rVV10 without spin, by our plane-wave PAW DFT code. That relaxed the cell's atoms again at its volume, to 0.003 eV/Å, and found its force constants by perturbation theory, at 500 eV and Γ. They were interpolated to 4×4×4 wavevectors, with the long-ranged forces of the Born charges. A mode's diffusivity sums its couplings to the others by the heat flux, and we gave that sum's delta function a Gaussian's standard deviation of 1 meV, which is four spacings of the lower half of the modes. The modes have Bose–Einstein statistics, and the structure is frozen at every temperature. Anharmonicity, the long free paths of sound waves, any electrons' heat and a film's interfaces are left out.", "known_error": "It usually reads low, and it failed its check on films. For about 55 bulk oxide glasses at room temperature, it gave a median 0.8 of the measured value, and 0.65 to 1.1 for eight in ten. About a quarter of those were measured as diffusivities, which we multiplied by our own heat capacities. For 19 oxide and nitride films the median was 0.8 too, but that range was 0.5 to 1.6, and it predicted the changes between one laboratory's films no better than assuming none. In–Zn and In–Ga–Zn oxides read 0.45 to 0.75, and no oxide of Hf or Zr could be checked. Other temperatures are nearly unchecked, and the cold values can be much lower still, as Si₃N₄'s was at 100 K.", "at_300_k_w_per_m_k": 0.694, "along_x_y_and_z_at_300_k_w_per_m_k": [0.714, 0.659, 0.708], "by_temperature_w_per_m_k": {"100 K": 0.387, "150 K": 0.509, "200 K": 0.593, "250 K": 0.652, "300 K": 0.694, "400 K": 0.745, "500 K": 0.773, "600 K": 0.79}}, "dielectric_response": {"method": "Perturbation theory in r²SCAN+rVV10 by our DFT code, on a shifted 2×2×2 mesh, with the ions' part from the harmonic modes at Γ. One soft mode can dominate that part in a cell.", "known_error": "These weren't themselves checked against measurements. In 356 oxide cells both constants were a median 2% above those of a method in VASP, whose static constant erred by about 25% against measured oxides. That one was 1.6 to 1.8 times too high for five of nine films with much La or Zr, and only 0.4 to 0.6 of the four highest measured constants, those of Nb₂O₅, SrTa₂O₆, LaLuO₃ and a bismuth borate.", "electronic_dielectric_constant": 4.26, "static_dielectric_constant": 14.4, "mean_born_charges_e": {"In": 3.42, "O": -2.08, "Sn": 4.02, "W": 5.72}}, "run_times": ["r²SCAN+rVV10 relaxation, perturbation theory with a field and Allen–Feldman sums in our DFT code (101 atoms): 1,032 s on 16 vCPUs (AMD EPYC)."]}